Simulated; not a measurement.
{"formula": "CaSc3Zn4", "space_group": "P4/mmm", "property": "relaxed structure and formation energy", "method": {"name": "r²SCAN", "program": "dft", "known_error": "On alloys and other crystals with few anions or none in our tests, it missed measured formation enthalpies by 0.05 eV per atom and volumes by 1.5% on average. Its competing phases and elements may have used any of our builds. Put on one zero, their energies agreed within 0.13 meV per atom in nine of ten, but about one magnetic run in fifty ended in another state."}, "notes": ["A learned potential took the relaxation's first steps, and DFT finished it. No distortion of lower symmetry was looked for, except any that an order of spins or orbitals brings, so the crystal may be unstable against one.", "The hull is built from a list of measured and predicted phases of these elements, in the same method. Most of those were relaxed by a learned potential and then loosely by DFT, which in a few left the potential's cell as it was.", "In our tests the cohesive energies of 22 transition metals missed by 0.4 eV per atom on average, and a compound carries its elements' errors in proportion.", "The states at the Fermi level are averaged over about 0.1 eV.", "A label such as Sc1 counts that element's sites, in the structure's order.", "The formation energy is relative to fcc Ca, hcp Sc (ferromagnetic in r²SCAN, unlike the real metal; the moments lower that metal by about 40 meV per Sc atom) and hcp Zn.", "Our list of phases has no other structure of this formula, so none was compared."], "values": {"formation_energy_eV_per_atom": -0.329, "energy_above_hull_meV_per_atom": 40, "cohesive_energy_eV_per_atom": 2.84, "band_gap_eV": 0.0, "states_at_fermi_level_per_eV_per_atom": 0.65, "unenhanced_sommerfeld_coefficient_mJ_per_K2_per_mol_of_atoms": 1.52, "density_g_per_cm3": 4.61, "volume_Å3_per_atom": 19.65, "magnetic_order": "none", "dimensions_of_bonding": 3, "is_polar": false, "nearest_neighbours_Å": {"Sc–Zn": 2.87, "Ca–Zn": 3.03}, "neighbours": {"Ca": "8 Zn at 3.03 Å and 6 Sc (2 at 3.38 and 4 at 3.41 Å)", "Sc1": "8 Zn at 2.87 Å, 2 Ca at 3.38 Å and 4 Sc at 3.41 Å", "Sc2": "8 Zn at 3.03 Å, 2 Sc at 3.38 Å and 4 Ca at 3.41 Å", "Sc3": "8 Zn at 2.87 Å and 6 Sc (2 at 3.38 and 4 at 3.41 Å)", "Zn": "6 Sc (4 at 2.87 and 2 at 3.03 Å), 2 Ca at 3.03 Å and 1 Zn at 3.10 Å"}, "lowest_mixture_of_other_formulas": [{"formula": "ScZn", "space_group": "Pm-3m", "share_of_atoms": 0.75, "formation_energy_eV_per_atom": -0.407, "structure_is_from": "the Materials Project"}, {"formula": "CaZn", "space_group": "Pnma", "share_of_atoms": 0.25, "formation_energy_eV_per_atom": -0.252, "structure_is_by_analogy": true}], "energy_above_that_mixture_meV_per_atom": 40}, "structure": {"cell": {"a": 4.824, "c": 6.757}, "sites": [["Ca", "1a", 0, 0, 0], ["Sc", "1b", 0, 0, 0.5], ["Sc", "1c", 0.5, 0.5, 0], ["Sc", "1d", 0.5, 0.5, 0.5], ["Zn", "4i", 0, 0.5, 0.2705]], "relaxed_in": "r²SCAN", "before_relaxation": {"source": "a calculated one from the Alexandria database", "space_group": "P4/mmm", "cell": {"a": 4.837, "c": 6.847}, "sites": [["Ca", "1a", 0, 0, 0], ["Sc", "1b", 0, 0, 0.5], ["Sc", "1c", 0.5, 0.5, 0], ["Sc", "1d", 0.5, 0.5, 0.5], ["Zn", "4i", 0, 0.5, 0.2686]]}}, "notes_on_the_results": {"notes": ["No lower state came from starting with parallel or opposed spins."]}, "run_times": {"relaxation_and_ground_state": ["The learned potential PET-MAD, first guess at the structure, which DFT may not use (8 atoms): 11 s on 4 vCPUs (AMD EPYC).", "r²SCAN single point, 11 runs: from 7 s (8 atoms, 200 k-points, light settings) to 29 s (16 atoms, 100 k-points, spin-polarised, light settings) on 4 vCPUs (AMD EPYC), summing to 2.4 min.", "r²SCAN single point, 2 runs (16 atoms, spin-polarised, light settings): 8 s (5×5×5 k-mesh) and 9 s (108 k-points) on 16 vCPUs (AMD EPYC).", "r²SCAN relaxation (8 atoms, 256 k-points, 5 steps): 17 s on 4 vCPUs (AMD EPYC).", "r²SCAN single point with band energies (8 atoms, 256 k-points, bands at 149 k-points): 17 s on 4 vCPUs (AMD EPYC).", "Together these used 17 vCPU-minutes."]}}